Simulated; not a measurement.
{"series": "interstitial O in a stack of HfO₂/SiO₂ on Si(110), by its depth at interface 3, the second interface of SiO₂ with HfO₂", "what_changes": "its depth, and with it the local bonds and strain, and the potential of any built-in field, which in a glass is an accident of this small cell", "about": "These values are gathered from the members' own records, and the series may have further members that aren't given here. A pair of members is compared in the methods that have both. The methods disagree on it if two put it in opposite orders, each by more than any stated margin, and it's otherwise too close to tell if one is within that margin. Signs are counted likewise. A percentage is null where the mean size is within the margin. Agreement between methods doesn't show that they're right.", "quantities": [{"quantity": "the formation energy of charge −2, in eV, with atoms exchanged with their elements and the Fermi level at the valence edge of Si", "methods_and_checks": ["Plane-wave PAW DFT, with waves that fade out about a cutoff of 510 eV and end at 561, the one k-point (¼, ¼, ¼) and 0.01 eV of Gaussian smearing. The meta-GGA r²SCAN and the screened hybrid HSE06 each relaxed all the atoms, at a fixed lattice. Each cell is a periodic stack of 200 to 350 atoms or so, and a charge's images are corrected for in a model of layered dielectrics. Each charge has the lowest form that a search found near that site with the charge kept at the defect. Where a level lies outside the stack's gap, one of its charges is only metastable, and may lie several eV over a form that gives its carrier to the bands. A layer's band edges are calculated apart, in the same functional on a k-mesh, and lined up by the potential at its inner atoms. They are the bulk material's, and lack a thin layer's confinement, though a monolayer's are those of the lone sheet. A crystal's have r²SCAN's shift from spin–orbit coupling, which nothing else has, and a glass's lie in the tails of its bands. Against 10 measured levels of dangling bonds at Si and SiC under SiO₂, HSE06 was 0.58 eV off on average (28% of the gap). That failed our check, as it did no better between like cases than predicting no change. On Si its +1/0 levels were on average 0.31 eV too low (28%), and its 0/−1 levels 0.13 eV too high (12%). On SiC those of a C adatom over a second-layer C, which may not be the measured centre, were 2.01 eV too high (62%). Against 46 measured levels of main-group defects in bulk crystals, placed in the middle of such stacks' channels, HSE06 gave a value for 43, and was 0.13 eV off on average (7% of the gap). That missed our marks, but beat predicting no change between like cases. Against 24 measured levels of transition metals placed likewise, HSE06 was 0.18 eV off on average (13% of the gap). That passed our check. Against 9 measured levels in insulators, which are less surely assigned, HSE06 gave a value for 7, and was 0.54 eV off on average (8% of the insulator's calculated gap), mostly too low. That missed our marks, but beat predicting no change between like cases. Against 36 measured valence offsets at insulators, HSE06 was 0.73 eV off on average (36% of their size), mostly too low. That missed our marks, but beat predicting no change between like cases. HSE06's isotropic hyperfine couplings were a median of 22% from 9 measured ones. That missed our marks, but beat predicting no change between like cases."], "members": [{"member": "4.8 Å into the amorphous HfO₂ from interface 2, the first interface of SiO₂ with HfO₂ (started beside O244)", "note": "In HSE06's charge −2 the added atom has displaced one of the stack's own, which leaves O221 as the interstitial. ", "HSE06": -2.24, "HISS": -2.16, "r²SCAN": -3.08}, {"member": "4.8 Å into the amorphous HfO₂ from interface 2, the first interface of SiO₂ with HfO₂ (started beside O157)", "note": "In HSE06's charge −2 the added atom has displaced one of the stack's own, which leaves O221 as the interstitial. "}, {"member": "2.4 Å into the amorphous HfO₂ from interface 3, the second interface of SiO₂ with HfO₂ (started beside O257)", "note": "In charge −2 the atoms ended in different forms in HSE06 and r²SCAN, so part of their difference is one of structure.", "HSE06": 0.04, "HISS": 0.34}, {"member": "2.1 Å into the amorphous HfO₂ from interface 3, the second interface of SiO₂ with HfO₂ (started beside O229)", "note": "In a cell of twice the area, charge −2 relaxed to other bonds, which is part of its change there.", "HSE06": -0.28, "HISS": 0.02}, {"member": "1.3 Å into the amorphous HfO₂ from interface 3, the second interface of SiO₂ with HfO₂ (started beside O271)", "note": "In HSE06's charge −2 the added atom has pushed one of the stack's own over 2 Å away. The place given is the added atom's, and the trap may lie several Å from it.", "r²SCAN": -0.7}, {"member": "0.8 Å into the amorphous HfO₂ from interface 3, the second interface of SiO₂ with HfO₂ (started beside O266)", "note": "In HSE06's charge −2 the added atom has pushed one of the stack's own over 2 Å away. The place given is the added atom's, and the trap may lie several Å from it.", "HSE06": -0.66, "r²SCAN": -1.52}, {"member": "0.5 Å into the amorphous SiO₂ from interface 3, the second interface of SiO₂ with HfO₂ (started beside O143)", "note": "In HSE06's charge −2 the stack has rebonded well beyond the defect, and an atom over 5 Å away has moved by over 1 Å. Its energy and levels include that rearrangement. A cell of twice the area moves HSE06's energy of charge −2 by -0.19 eV, so the values aren't converged to better than that. In a cell of twice the area, charge −2 relaxed to other bonds, which is part of its change there.", "HSE06": 1.23, "r²SCAN": 0.2}, {"member": "0.7 Å into the amorphous SiO₂ from interface 3, the second interface of SiO₂ with HfO₂ (started beside O154)", "note": "In HSE06's charge 0 the added atom has displaced one of the stack's own, which leaves O191 as the interstitial. "}]}, {"quantity": "the level 0/−2, in eV over the valence edge of Si", "methods_and_checks": ["Plane-wave PAW DFT, with waves that fade out about a cutoff of 510 eV and end at 561, the one k-point (¼, ¼, ¼) and 0.01 eV of Gaussian smearing. The meta-GGA r²SCAN and the screened hybrid HSE06 each relaxed all the atoms, at a fixed lattice. Each cell is a periodic stack of 200 to 350 atoms or so, and a charge's images are corrected for in a model of layered dielectrics. Each charge has the lowest form that a search found near that site with the charge kept at the defect. Where a level lies outside the stack's gap, one of its charges is only metastable, and may lie several eV over a form that gives its carrier to the bands. A layer's band edges are calculated apart, in the same functional on a k-mesh, and lined up by the potential at its inner atoms. They are the bulk material's, and lack a thin layer's confinement, though a monolayer's are those of the lone sheet. A crystal's have r²SCAN's shift from spin–orbit coupling, which nothing else has, and a glass's lie in the tails of its bands. Against 10 measured levels of dangling bonds at Si and SiC under SiO₂, HSE06 was 0.58 eV off on average (28% of the gap). That failed our check, as it did no better between like cases than predicting no change. On Si its +1/0 levels were on average 0.31 eV too low (28%), and its 0/−1 levels 0.13 eV too high (12%). On SiC those of a C adatom over a second-layer C, which may not be the measured centre, were 2.01 eV too high (62%). Against 46 measured levels of main-group defects in bulk crystals, placed in the middle of such stacks' channels, HSE06 gave a value for 43, and was 0.13 eV off on average (7% of the gap). That missed our marks, but beat predicting no change between like cases. Against 24 measured levels of transition metals placed likewise, HSE06 was 0.18 eV off on average (13% of the gap). That passed our check. Against 9 measured levels in insulators, which are less surely assigned, HSE06 gave a value for 7, and was 0.54 eV off on average (8% of the insulator's calculated gap), mostly too low. That missed our marks, but beat predicting no change between like cases. Against 36 measured valence offsets at insulators, HSE06 was 0.73 eV off on average (36% of their size), mostly too low. That missed our marks, but beat predicting no change between like cases. HSE06's isotropic hyperfine couplings were a median of 22% from 9 measured ones. That missed our marks, but beat predicting no change between like cases."], "members": [{"member": "in charge 0, 4.1 Å into the amorphous HfO₂ from interface 3, the second interface of SiO₂ with HfO₂; in charge −2, 4.8 Å into the amorphous HfO₂ from interface 2, the first interface of SiO₂ with HfO₂ (started beside O157)", "note": "In HSE06's charge −2 the added atom has displaced one of the stack's own, which leaves O221 as the interstitial. "}, {"member": "in charge 0, 4.0 Å into the amorphous HfO₂ from interface 3, the second interface of SiO₂ with HfO₂; in charge −2, 4.8 Å into the amorphous HfO₂ from interface 2, the first interface of SiO₂ with HfO₂ (started beside O244)", "note": "In HSE06's charge −2 the added atom has displaced one of the stack's own, which leaves O221 as the interstitial. ", "HSE06": -1.42, "TASK": -1.93, "r²SCAN": -1.75}, {"member": "in charge 0, 2.3 Å into the amorphous HfO₂ from interface 3, the second interface of SiO₂ with HfO₂; in charge −2, 2.1 Å into the amorphous HfO₂ from interface 3, the second interface of SiO₂ with HfO₂ (started beside O229)", "note": "In a cell of twice the area, charge −2 relaxed to other bonds, which is part of its change there.", "HSE06": -0.57, "HISS": -0.42, "TASK": -1.12, "r²SCAN": -0.92}, {"member": "in charge 0, 1.1 Å into the amorphous HfO₂ from interface 3, the second interface of SiO₂ with HfO₂; in charge −2, 2.4 Å into the amorphous HfO₂ from interface 3, the second interface of SiO₂ with HfO₂ (started beside O257)", "note": "In charge −2 the atoms ended in different forms in HSE06 and r²SCAN, so part of their difference is one of structure.", "TASK": -1.01, "r²SCAN": -0.92}, {"member": "in charge 0, 1.6 Å into the amorphous HfO₂ from interface 3, the second interface of SiO₂ with HfO₂; in charge −2, 1.3 Å into the amorphous HfO₂ from interface 3, the second interface of SiO₂ with HfO₂ (started beside O271)", "note": "In HSE06's charge −2 the added atom has pushed one of the stack's own over 2 Å away. The place given is the added atom's, and the trap may lie several Å from it.", "HISS": -0.38, "TASK": -0.96}, {"member": "in charge 0, 3.5 Å into the amorphous HfO₂ from interface 3, the second interface of SiO₂ with HfO₂; in charge −2, 0.7 Å into the amorphous SiO₂ from interface 3, the second interface of SiO₂ with HfO₂ (started beside O154)", "note": "In HSE06's charge 0 the added atom has displaced one of the stack's own, which leaves O191 as the interstitial. ", "HSE06": -0.03}, {"member": "in charge 0, 0.7 Å into the amorphous SiO₂ from interface 3, the second interface of SiO₂ with HfO₂; in charge −2, 0.8 Å into the amorphous HfO₂ from interface 3, the second interface of SiO₂ with HfO₂ (started beside O266)", "note": "In HSE06's charge −2 the added atom has pushed one of the stack's own over 2 Å away. The place given is the added atom's, and the trap may lie several Å from it."}, {"member": "in charge 0, 0.9 Å into the amorphous SiO₂ from interface 3, the second interface of SiO₂ with HfO₂; in charge −2, 0.5 Å into the amorphous SiO₂ from interface 3, the second interface of SiO₂ with HfO₂ (started beside O143)", "note": "In HSE06's charge −2 the stack has rebonded well beyond the defect, and an atom over 5 Å away has moved by over 1 Å. Its energy and levels include that rearrangement. A cell of twice the area moves HSE06's energy of charge −2 by -0.19 eV, so the values aren't converged to better than that. In a cell of twice the area, charge −2 relaxed to other bonds, which is part of its change there.", "HISS": 0.0, "TASK": -0.77, "r²SCAN": -0.63}]}, {"quantity": "the formation energy of charge 0, in eV, with atoms exchanged with their elements", "methods_and_checks": ["Plane-wave PAW DFT, with waves that fade out about a cutoff of 510 eV and end at 561, the one k-point (¼, ¼, ¼) and 0.01 eV of Gaussian smearing. The meta-GGA r²SCAN and the screened hybrid HSE06 each relaxed all the atoms, at a fixed lattice. Each cell is a periodic stack of 200 to 350 atoms or so, and a charge's images are corrected for in a model of layered dielectrics. Each charge has the lowest form that a search found near that site with the charge kept at the defect. Where a level lies outside the stack's gap, one of its charges is only metastable, and may lie several eV over a form that gives its carrier to the bands. A layer's band edges are calculated apart, in the same functional on a k-mesh, and lined up by the potential at its inner atoms. They are the bulk material's, and lack a thin layer's confinement, though a monolayer's are those of the lone sheet. A crystal's have r²SCAN's shift from spin–orbit coupling, which nothing else has, and a glass's lie in the tails of its bands. Against 10 measured levels of dangling bonds at Si and SiC under SiO₂, HSE06 was 0.58 eV off on average (28% of the gap). That failed our check, as it did no better between like cases than predicting no change. On Si its +1/0 levels were on average 0.31 eV too low (28%), and its 0/−1 levels 0.13 eV too high (12%). On SiC those of a C adatom over a second-layer C, which may not be the measured centre, were 2.01 eV too high (62%). Against 46 measured levels of main-group defects in bulk crystals, placed in the middle of such stacks' channels, HSE06 gave a value for 43, and was 0.13 eV off on average (7% of the gap). That missed our marks, but beat predicting no change between like cases. Against 24 measured levels of transition metals placed likewise, HSE06 was 0.18 eV off on average (13% of the gap). That passed our check. Against 9 measured levels in insulators, which are less surely assigned, HSE06 gave a value for 7, and was 0.54 eV off on average (8% of the insulator's calculated gap), mostly too low. That missed our marks, but beat predicting no change between like cases. Against 36 measured valence offsets at insulators, HSE06 was 0.73 eV off on average (36% of their size), mostly too low. That missed our marks, but beat predicting no change between like cases. HSE06's isotropic hyperfine couplings were a median of 22% from 9 measured ones. That missed our marks, but beat predicting no change between like cases."], "members": [{"member": "4.1 Å into the amorphous HfO₂ from interface 3, the second interface of SiO₂ with HfO₂ (started beside O157)", "note": "In HSE06's charge −2 the added atom has displaced one of the stack's own, which leaves O221 as the interstitial. "}, {"member": "4.0 Å into the amorphous HfO₂ from interface 3, the second interface of SiO₂ with HfO₂ (started beside O244)", "note": "In HSE06's charge −2 the added atom has displaced one of the stack's own, which leaves O221 as the interstitial. ", "HSE06": 0.59, "r²SCAN": 0.42}, {"member": "3.5 Å into the amorphous HfO₂ from interface 3, the second interface of SiO₂ with HfO₂ (started beside O154)", "note": "In HSE06's charge 0 the added atom has displaced one of the stack's own, which leaves O191 as the interstitial. ", "HSE06": 0.56, "r²SCAN": 0.42}, {"member": "2.3 Å into the amorphous HfO₂ from interface 3, the second interface of SiO₂ with HfO₂ (started beside O229)", "note": "In a cell of twice the area, charge −2 relaxed to other bonds, which is part of its change there."}, {"member": "1.6 Å into the amorphous HfO₂ from interface 3, the second interface of SiO₂ with HfO₂ (started beside O271)", "note": "In HSE06's charge −2 the added atom has pushed one of the stack's own over 2 Å away. The place given is the added atom's, and the trap may lie several Å from it.", "HSE06": 1.21, "HISS": 1.24, "r²SCAN": 1.04}, {"member": "1.1 Å into the amorphous HfO₂ from interface 3, the second interface of SiO₂ with HfO₂ (started beside O257)", "note": "In charge −2 the atoms ended in different forms in HSE06 and r²SCAN, so part of their difference is one of structure.", "HISS": 1.21, "r²SCAN": 0.98}, {"member": "0.7 Å into the amorphous SiO₂ from interface 3, the second interface of SiO₂ with HfO₂ (started beside O266)", "note": "In HSE06's charge −2 the added atom has pushed one of the stack's own over 2 Å away. The place given is the added atom's, and the trap may lie several Å from it."}, {"member": "0.9 Å into the amorphous SiO₂ from interface 3, the second interface of SiO₂ with HfO₂ (started beside O143)", "note": "In HSE06's charge −2 the stack has rebonded well beyond the defect, and an atom over 5 Å away has moved by over 1 Å. Its energy and levels include that rearrangement. A cell of twice the area moves HSE06's energy of charge −2 by -0.19 eV, so the values aren't converged to better than that. In a cell of twice the area, charge −2 relaxed to other bonds, which is part of its change there.", "HISS": 1.62, "r²SCAN": 1.45}]}, {"quantity": "the level −1/−2, in eV over the valence edge of Si", "methods_and_checks": ["Plane-wave PAW DFT, with waves that fade out about a cutoff of 510 eV and end at 561, the one k-point (¼, ¼, ¼) and 0.01 eV of Gaussian smearing. The meta-GGA r²SCAN and the screened hybrid HSE06 each relaxed all the atoms, at a fixed lattice. Each cell is a periodic stack of 200 to 350 atoms or so, and a charge's images are corrected for in a model of layered dielectrics. Each charge has the lowest form that a search found near that site with the charge kept at the defect. Where a level lies outside the stack's gap, one of its charges is only metastable, and may lie several eV over a form that gives its carrier to the bands. A layer's band edges are calculated apart, in the same functional on a k-mesh, and lined up by the potential at its inner atoms. They are the bulk material's, and lack a thin layer's confinement, though a monolayer's are those of the lone sheet. A crystal's have r²SCAN's shift from spin–orbit coupling, which nothing else has, and a glass's lie in the tails of its bands. Against 10 measured levels of dangling bonds at Si and SiC under SiO₂, HSE06 was 0.58 eV off on average (28% of the gap). That failed our check, as it did no better between like cases than predicting no change. On Si its +1/0 levels were on average 0.31 eV too low (28%), and its 0/−1 levels 0.13 eV too high (12%). On SiC those of a C adatom over a second-layer C, which may not be the measured centre, were 2.01 eV too high (62%). Against 46 measured levels of main-group defects in bulk crystals, placed in the middle of such stacks' channels, HSE06 gave a value for 43, and was 0.13 eV off on average (7% of the gap). That missed our marks, but beat predicting no change between like cases. Against 24 measured levels of transition metals placed likewise, HSE06 was 0.18 eV off on average (13% of the gap). That passed our check. Against 9 measured levels in insulators, which are less surely assigned, HSE06 gave a value for 7, and was 0.54 eV off on average (8% of the insulator's calculated gap), mostly too low. That missed our marks, but beat predicting no change between like cases. Against 36 measured valence offsets at insulators, HSE06 was 0.73 eV off on average (36% of their size), mostly too low. That missed our marks, but beat predicting no change between like cases. HSE06's isotropic hyperfine couplings were a median of 22% from 9 measured ones. That missed our marks, but beat predicting no change between like cases."], "members": [{"member": "in charge −1, 1.3 Å into the amorphous HfO₂ from interface 3, the second interface of SiO₂ with HfO₂; in charge −2, 2.4 Å into the amorphous HfO₂ from interface 3, the second interface of SiO₂ with HfO₂ (started beside O257)", "note": "In HSE06 these two charges are never the lowest together. In charge −2 the atoms ended in different forms in HSE06 and r²SCAN, so part of their difference is one of structure.", "HSE06": -0.66, "HISS": -0.55, "TASK": -0.95}, {"member": "in charge −1, 0.2 Å into the amorphous HfO₂ from interface 3, the second interface of SiO₂ with HfO₂; in charge −2, 1.3 Å into the amorphous HfO₂ from interface 3, the second interface of SiO₂ with HfO₂ (started beside O271)", "note": "In HSE06 these two charges are never the lowest together. In HSE06's charge −2 the added atom has pushed one of the stack's own over 2 Å away. The place given is the added atom's, and the trap may lie several Å from it."}, {"member": "in charge −1, 0.4 Å into the amorphous SiO₂ from interface 3, the second interface of SiO₂ with HfO₂; in charge −2, 0.8 Å into the amorphous HfO₂ from interface 3, the second interface of SiO₂ with HfO₂ (started beside O266)", "note": "In HSE06 these two charges are never the lowest together. In HSE06's charge −2 the added atom has pushed one of the stack's own over 2 Å away. The place given is the added atom's, and the trap may lie several Å from it."}]}, {"quantity": "the formation energy of charge −1, in eV, with atoms exchanged with their elements and the Fermi level at the valence edge of Si", "methods_and_checks": ["Plane-wave PAW DFT, with waves that fade out about a cutoff of 510 eV and end at 561, the one k-point (¼, ¼, ¼) and 0.01 eV of Gaussian smearing. The meta-GGA r²SCAN and the screened hybrid HSE06 each relaxed all the atoms, at a fixed lattice. Each cell is a periodic stack of 200 to 350 atoms or so, and a charge's images are corrected for in a model of layered dielectrics. Each charge has the lowest form that a search found near that site with the charge kept at the defect. Where a level lies outside the stack's gap, one of its charges is only metastable, and may lie several eV over a form that gives its carrier to the bands. A layer's band edges are calculated apart, in the same functional on a k-mesh, and lined up by the potential at its inner atoms. They are the bulk material's, and lack a thin layer's confinement, though a monolayer's are those of the lone sheet. A crystal's have r²SCAN's shift from spin–orbit coupling, which nothing else has, and a glass's lie in the tails of its bands. Against 10 measured levels of dangling bonds at Si and SiC under SiO₂, HSE06 was 0.58 eV off on average (28% of the gap). That failed our check, as it did no better between like cases than predicting no change. On Si its +1/0 levels were on average 0.31 eV too low (28%), and its 0/−1 levels 0.13 eV too high (12%). On SiC those of a C adatom over a second-layer C, which may not be the measured centre, were 2.01 eV too high (62%). Against 46 measured levels of main-group defects in bulk crystals, placed in the middle of such stacks' channels, HSE06 gave a value for 43, and was 0.13 eV off on average (7% of the gap). That missed our marks, but beat predicting no change between like cases. Against 24 measured levels of transition metals placed likewise, HSE06 was 0.18 eV off on average (13% of the gap). That passed our check. Against 9 measured levels in insulators, which are less surely assigned, HSE06 gave a value for 7, and was 0.54 eV off on average (8% of the insulator's calculated gap), mostly too low. That missed our marks, but beat predicting no change between like cases. Against 36 measured valence offsets at insulators, HSE06 was 0.73 eV off on average (36% of their size), mostly too low. That missed our marks, but beat predicting no change between like cases. HSE06's isotropic hyperfine couplings were a median of 22% from 9 measured ones. That missed our marks, but beat predicting no change between like cases."], "members": [{"member": "1.3 Å into the amorphous HfO₂ from interface 3, the second interface of SiO₂ with HfO₂ (started beside O257)", "note": "In charge −2 the atoms ended in different forms in HSE06 and r²SCAN, so part of their difference is one of structure.", "HSE06": 0.7, "r²SCAN": 0.03}, {"member": "0.2 Å into the amorphous HfO₂ from interface 3, the second interface of SiO₂ with HfO₂ (started beside O271)", "note": "In HSE06's charge −2 the added atom has pushed one of the stack's own over 2 Å away. The place given is the added atom's, and the trap may lie several Å from it.", "r²SCAN": 0.6}, {"member": "0.4 Å into the amorphous SiO₂ from interface 3, the second interface of SiO₂ with HfO₂ (started beside O266)", "note": "In HSE06's charge −2 the added atom has pushed one of the stack's own over 2 Å away. The place given is the added atom's, and the trap may lie several Å from it."}]}, {"quantity": "the level 0/−1, in eV over the valence edge of Si", "methods_and_checks": ["Plane-wave PAW DFT, with waves that fade out about a cutoff of 510 eV and end at 561, the one k-point (¼, ¼, ¼) and 0.01 eV of Gaussian smearing. The meta-GGA r²SCAN and the screened hybrid HSE06 each relaxed all the atoms, at a fixed lattice. Each cell is a periodic stack of 200 to 350 atoms or so, and a charge's images are corrected for in a model of layered dielectrics. Each charge has the lowest form that a search found near that site with the charge kept at the defect. Where a level lies outside the stack's gap, one of its charges is only metastable, and may lie several eV over a form that gives its carrier to the bands. A layer's band edges are calculated apart, in the same functional on a k-mesh, and lined up by the potential at its inner atoms. They are the bulk material's, and lack a thin layer's confinement, though a monolayer's are those of the lone sheet. A crystal's have r²SCAN's shift from spin–orbit coupling, which nothing else has, and a glass's lie in the tails of its bands. Against 10 measured levels of dangling bonds at Si and SiC under SiO₂, HSE06 was 0.58 eV off on average (28% of the gap). That failed our check, as it did no better between like cases than predicting no change. On Si its +1/0 levels were on average 0.31 eV too low (28%), and its 0/−1 levels 0.13 eV too high (12%). On SiC those of a C adatom over a second-layer C, which may not be the measured centre, were 2.01 eV too high (62%). Against 46 measured levels of main-group defects in bulk crystals, placed in the middle of such stacks' channels, HSE06 gave a value for 43, and was 0.13 eV off on average (7% of the gap). That missed our marks, but beat predicting no change between like cases. Against 24 measured levels of transition metals placed likewise, HSE06 was 0.18 eV off on average (13% of the gap). That passed our check. Against 9 measured levels in insulators, which are less surely assigned, HSE06 gave a value for 7, and was 0.54 eV off on average (8% of the insulator's calculated gap), mostly too low. That missed our marks, but beat predicting no change between like cases. Against 36 measured valence offsets at insulators, HSE06 was 0.73 eV off on average (36% of their size), mostly too low. That missed our marks, but beat predicting no change between like cases. HSE06's isotropic hyperfine couplings were a median of 22% from 9 measured ones. That missed our marks, but beat predicting no change between like cases."], "members": [{"member": "in charge 0, 1.1 Å into the amorphous HfO₂ from interface 3, the second interface of SiO₂ with HfO₂; in charge −1, 1.3 Å into the amorphous HfO₂ from interface 3, the second interface of SiO₂ with HfO₂ (started beside O257)", "note": "In HSE06 these two charges are never the lowest together. In charge −2 the atoms ended in different forms in HSE06 and r²SCAN, so part of their difference is one of structure.", "HSE06": -0.5, "HISS": -0.32, "r²SCAN": -0.95}, {"member": "in charge 0, 1.6 Å into the amorphous HfO₂ from interface 3, the second interface of SiO₂ with HfO₂; in charge −1, 0.2 Å into the amorphous HfO₂ from interface 3, the second interface of SiO₂ with HfO₂ (started beside O271)", "note": "In HSE06 these two charges are never the lowest together. In HSE06's charge −2 the added atom has pushed one of the stack's own over 2 Å away. The place given is the added atom's, and the trap may lie several Å from it.", "HSE06": 0.04}, {"member": "in charge 0, 0.7 Å into the amorphous SiO₂ from interface 3, the second interface of SiO₂ with HfO₂; in charge −1, 0.4 Å into the amorphous SiO₂ from interface 3, the second interface of SiO₂ with HfO₂ (started beside O266)", "note": "In HSE06 these two charges are never the lowest together. In HSE06's charge −2 the added atom has pushed one of the stack's own over 2 Å away. The place given is the added atom's, and the trap may lie several Å from it."}]}]}